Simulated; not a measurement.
{"formula": "Sr3Al11", "space_group": "Immm", "property": "orbital make-up of the electronic states", "method": {"name": "r²SCAN, with Löwdin's projections of the states", "program": "our DFT code", "known_error": "In our tests on 61 crystals, our DFT code and VASP agreed within 0.05 eV on a centre and 1 point on a share nine times in ten, but another choice of orbitals often changes a share by 10 to 60% of itself, and typically moves a centre by 0.1 eV, or by 0.3 for an early metal's d and 0.7 for a metal's p."}, "notes": ["Our DFT code projects the states on free atoms' orbitals, made orthogonal by Löwdin's method, and our own script averages over energy, so counts and shares are approximate.", "A shell's centre is the mean energy of the middle 80% of its filled states, over all its element's atoms, and its marks are the means around their 10% and 90% points. Its count includes its share of the bonds, so a formally empty shell has one too.", "Energies are from the Fermi level, and states are counted down to −17 eV. A shell may have gaps between its marks, so its centre is a mean and needn't be a level. Weight in a distant band can pull a mark far out, and the centre too.", "Densities of states are of both spins, and are converged to about 5%, except beside narrow peaks and in dips. Those at the Fermi level are averaged over about 0.1 eV, so beside a steep edge they take in its tail.", "The rest of the states lies in shells that aren't named, such as most elements' outer s, or in no orbital, as between the atoms. Most metals' empty p shells aren't projected on, so their neighbours' counts and shares take in part of that weight.", "The empty d shell of Sr is projected on for the shares, and not for the counts.", "The d shell of Sr is wide enough to take in part of the neighbours' states, so its weight at the Fermi level can be too high."], "values": {"filled_shells": {"Al 3p": {"electrons_per_atom": 2.3, "centre_eV": -2.99, "lower_mark_eV": -6.8, "upper_mark_eV": -0.7}}, "states_at_the_fermi_level_per_eV_per_atom": 0.38, "mean_states_per_eV_per_atom_in_ranges_from_the_fermi_level": {"−1.5 to 0 eV": 0.4, "−0.3 to 0 eV": 0.37, "0 to 0.3 eV": 0.36, "0 to 1.5 eV": 0.39}, "shares_at_the_fermi_level_percent": {"Al 3p": 55, "Sr 4d": 24, "the rest": 21}, "states_at_the_fermi_level_per_eV_per_atom_of_its_element": {"Sr 4d": 0.42, "Al 3p": 0.27}}, "structure": {"cell": {"a": 4.488, "b": 10.275, "c": 13.217}, "sites": [["Sr", "2a", 0, 0, 0], ["Sr", "4i", 0, 0, 0.3108], ["Al", "2d", 0.5, 0, 0.5], ["Al", "4h", 0, 0.2093, 0.5], ["Al", "8l", 0, 0.2757, 0.1397], ["Al", "8l", 0, 0.3676, 0.3385]], "relaxed_in": "r²SCAN", "starting_structure": "a calculated one from the Open Quantum Materials Database"}, "ground_state": {"method": "r²SCAN", "program": "our DFT code", "energy_above_hull_meV_per_atom": 66, "magnetic_order": "none"}, "notes_on_the_results": {"notes": ["Within 1.5 eV of the Fermi level the density of states, per eV and atom and averaged over about 0.1 eV, is highest (0.57) at +1.45 eV. Within 1.5 eV of the Fermi level it is lowest (0.31) at +0.75 eV."]}, "run_times": {"this_property": ["Our DFT code, r²SCAN single point with density of states, 2 runs (14 atoms, 9×9×9 k-mesh, 16×16×16 k-mesh for the density of states): 57 to 67 s each on 16 vCPUs (AMD EPYC).", "Of these, the runs added for the analysis of the shells (methods run: r²SCAN) used 15 vCPU-minutes.", "Of these, the runs added for the analysis of the Fermi level (methods run: r²SCAN) used 18 vCPU-minutes.", "A calculation may also rest on runs that weren't added for it."]}}